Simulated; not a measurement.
{"formula": "K6MnS4", "space_group": "P6_3mc", "property": "surface energy and band edges", "of": {"face": "(0 0 0 1)", "terminations": ["half a plane of K, with 3 K at 1.36 Å and S at 1.57 Å beneath it as cut", "half a plane of K, with Mn at 0.88 Å beneath it as cut"]}, "method": {"name": "r²SCAN+rVV10 on a slab, with HSE06 for the band edges that are marked so", "program": "dft"}, "notes": ["The cut leaves half of one plane on each side, and a face that ends in a whole plane can have very different values.", "The cut breaks 14.4 K–S (3.11 to 3.67 Å) and 1.2 Mn–S (2.45 Å) bonds per nm², for the two new faces together.", "The slab's two sides differ, so its energy and stress are their means, and any pair of numbers is in the order of the terminations.", "The slab is bare and stoichiometric. A learned potential (PET-OMat) chose its cut and starting positions, from which r²SCAN+rVV10 relaxed it, with its middle held.", "The remaining notes are on the crystal's structure and ground state.", "Without a U, the gap in r²SCAN+rVV10 of a compound with moments on an open d shell can be several times too narrow.", "r²SCAN+rVV10 can choose the wrong magnetic order, or give one to a crystal that really has none."], "caution": "Some of these results are doubtful; see the notes after them.", "values": {"mean_surface_energy_J_per_m2": null, "ionisation_energy_eV": null, "electron_affinity_eV": null}, "structure": {"cell": {"a": 9.815, "c": 7.583}, "sites": [["K", "6c", 0.1467, 0.8533, 0], ["K", "6c", 0.4717, 0.5283, 0.3199], ["Mn", "2b", "1/3", "2/3", 0.704], ["S", "2b", "1/3", "2/3", 0.0272], ["S", "6c", 0.196, 0.804, 0.6048]], "relaxed_in": "r²SCAN+rVV10", "starting_structure": "a measured one from the Crystallography Open Database", "slab": {"atoms": 132, "thickness_A": 22.7, "surface_cell": {"a": 9.81, "b": 17.0, "gamma": 90.0}}}, "ground_state": {"method": "r²SCAN+rVV10", "program": "dft", "energy_above_hull_meV_per_atom": 0, "magnetic_order": "antiferromagnetic"}, "notes_on_the_results": {"notes": ["The slab, or the cell that it's set against, may not have kept the crystal's state of spins and orbitals, since the slab has under a quarter of that cell's gap. So its figures are unreliable, and none is given as a value."], "on_the_method": {"known_error": "None applies, since it gives no value."}}, "run_times": {"this_property": ["The learned potential PET-OMat, first guess at the structure, which DFT may not use (22 atoms): 10 s on 4 vCPUs (Intel Xeon).", "The learned potential PET-OMat, screening and relaxations of candidate slabs, 4 runs: from 1.9 min (at most 96 atoms, 1 face) to 6.1 min (at most 96 atoms, 11 faces) on 16 vCPUs (AMD EPYC), summing to 14 min.", "r²SCAN+rVV10 relaxation in a fixed cell, 5 runs (spin-polarised, cell with vacuum): from 60 s (44 atoms, 6 k-points, 5 steps) to 2.8 min (88 atoms, 2 k-points, 8 steps) on 16 vCPUs (AMD EPYC), summing to 8.1 min.", "r²SCAN+rVV10 relaxation in a fixed cell (132 atoms, 6 k-points, spin-polarised, cell with vacuum, 5 steps): 7.9 min on 32 vCPUs (AMD EPYC).", "r²SCAN+rVV10 single point, 15 runs (spin-polarised): from 13 s (22 atoms, 3×3×3 k-mesh) to 7.8 min (132 atoms, 6 k-points, cell with vacuum) on 16 vCPUs (AMD EPYC), summing to 30 min.", "r²SCAN+rVV10 single point (132 atoms, 24 k-points, spin-polarised, cell with vacuum): 37 min on 32 vCPUs (Intel Xeon).", "r²SCAN+rVV10 single point with band energies, 4 runs (spin-polarised): from 13 s (22 atoms, 3×3×3 k-mesh, bands at 1 k-point) to 14 min (132 atoms, 6 k-points, bands at 14 k-points, cell with vacuum) on 16 vCPUs (AMD EPYC), summing to 26 min.", "HSE06 single point with band energies (22 atoms, 3×3×3 k-mesh, bands at 1 k-point, spin-polarised): 94 s on 16 vCPUs (AMD EPYC).", "HSE06 single point, 3 runs (spin-polarised, cell with vacuum): from 2.9 min (44 atoms, 4 k-points) to 8.1 min (88 atoms, 2 k-points) on 16 vCPUs (AMD EPYC), summing to 15 min.", "Together these used 49 vCPU-hours.", "These runs were for 3 cuts of its faces together."]}}